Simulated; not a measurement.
{"formula": "Mg12Ag2Ga5", "space_group": "C2/m", "property": "Bader charges", "method": {"name": "r²SCAN, with Bader's analysis of the density", "program": "our DFT code", "known_error": "In our tests on over 100 crystals, our DFT code's and VASP's mean charges of an element differed by 0.01 e in the median, and by about 0.3 e at most, in perchlorates, where our DFT code's match a calculation with all the electrons."}, "notes": ["Sites are numbered by element in the order of the structure's list, and are given only where an element's atoms differ by 0.05 e or more.", "A Bader charge is not an oxidation state: in a salt it's usually smaller, and in an alloy it also counts how the atoms share the space.", "Our own script averages the atoms' charges, and gives any maximum of the density on a bond between two like atoms of a non-metal or metalloid to those atoms.", "Electrons between the atoms, as in an electride, count as an atom's unless the density has a maximum there."], "structure": {"cell": {"a": 11.6, "b": 9.027, "c": 7.35, "beta": 95.98}, "sites": [["Mg", "4i", 0.1118, 0, 0.1288], ["Mg", "4i", 0.4174, 0, 0.2771], ["Mg", "8j", 0.1123, 0.278, 0.3765], ["Mg", "8j", 0.1414, 0.1722, 0.7776], ["Ag", "4g", 0, 0.3012, 0], ["Ga", "2c", 0, 0, 0.5], ["Ga", "4i", 0.2299, 0, 0.4866], ["Ga", "4i", 0.329, 0, 0.8973]], "relaxed_in": "r²SCAN", "starting_structure": "a calculated one from the Alexandria database"}, "values": {"mean_charges_e": {"Mg": 1.35, "Ag": -3.15, "Ga": -1.99}, "charges_of_unlike_sites_e": {"Mg1": 1.36, "Mg2": 1.23, "Mg3": 1.38, "Mg4": 1.39, "Ga1": -2.12, "Ga2": -2.34, "Ga3": -1.57}, "mean_basin_volumes_Å3": {"Mg": 8.9, "Ag": 46.6, "Ga": 36.6}}, "ground_state": {"method": "r²SCAN", "program": "our DFT code", "energy_above_hull_meV_per_atom": 78, "magnetic_order": "none"}, "run_times": {"this_property": ["Our DFT code, r²SCAN single point with Bader charges (19 atoms, 294 k-points): 52 s on 16 vCPUs (Intel Xeon)."]}}